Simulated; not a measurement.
{"material": "amorphous Ti₀.₈Si₀.₂O₂ on SiGe", "family": "amorphous insulators on silicon, germanium and other cubic channels", "design": {"channel": "SiGe", "host": "Ti", "guest": "Si", "share": 0.2, "nitrogen": 0}, "what": "one periodic stack of amorphous Ti₀.₈Si₀.₂O₂ and SiGe(001), with two interfaces", "formula": "Ti32Ge44O96Si52", "method": "A stack is periodic, with two abrupt interfaces on SiGe(001), and has no native oxide, interlayer, hydrogen or fixed charge. The insulator has just enough extra anions to take the electrons of the faces' cut bonds. The channel is an unstrained, ordered cell of eight atoms, and not a random alloy. The insulator was melted and quenched between the faces by the learned potential PET-MAD, with every mass set to 25 u, under restraints that keep the channel whole, its back bonds free of anions, the anions apart and the film unpolarised. Then r²SCAN relaxed it for up to about eight steps at one k-point, with the channel's inner planes held, and lined up the two sides by the potentials at their atoms. The insulator's edges are medians over 6 cells of the glass alone, which PET-MAD quenched and r²SCAN relaxed. They are from PBE0 with 1/ε∞ of exact exchange, in one snapshot of PET-MAD's zero-point and 300 K vibrations. The channel's edges are HSE06's at r²SCAN's lattice, with the valence edge raised as spin–orbit coupling raises r²SCAN's. The code is our DFT code, but for the channel's lattice and spin–orbit shift and the glass's ε∞, which are VASP's.", "check_against_measurements": {"summary": "This method failed its check, against internal photoemission from one group on 12 channels and photoemission from seven groups on silicon. Between channels, a change in the insulator's conduction edge over the channel's valence edge was 0.68 eV off (root mean square), where 0.5 was allowed and predicting no change gives 0.70. A change of insulator was 0.69 eV off for electrons, against 0.64, and 0.87 for holes, against 0.92. Without silica, both were about twice as far off as predicting no change. Against internal photoemission, the conduction edges of insulators other than silica lay 0.5 eV too low on silicon, on average, and 0.5 eV too high on germanium. Barriers for holes were 0.7 eV too high on average, and Al₂O₃'s and HfO₂'s on silicon 0.9 to 2.3 eV too high. Nine of the alloy channels weren't compared, SiGe among them. The channel's gap, which the barrier for electrons subtracts, is unchecked, as are the density, the permittivity and the bonds.", "properties": {}}, "caveats": ["The potential feels no long-range field, and it sets where the ions near the interface end up, and so the interface's dipole. Melting eight pairs again in r²SCAN moved their mean barriers by up to 0.7 eV, and the standard errors leave that out.", "A stack has a gap if r²SCAN gives it over 0.3 eV at its one k-point. The others are averaged in, and the mean is unsound if they are the majority.", "By our own rule, a cell is partly crystallised if its cations' strongest Bragg peak is over half a perfect crystal's. Glassy ones have 0.15 to 0.4 of it, and some lie between.", "The hybrid's gaps of these glasses can miss those of real films by about 2 eV either way. Silica's is 9.9 eV against a measured 8.9 (Afanas'ev and Stesmans, 2000)."], "this_stack": {"electron_barrier_ev": 0.677, "hole_barrier_ev": 3.7, "r2scan_gap_at_one_k_point_ev": 0.708}, "mean_of_all_stacks": {"electron_barrier_ev": 0.762, "hole_barrier_ev": 3.614, "percent_with_a_gap": 100.0}, "partly_crystallised": false, "strongest_bragg_peak_of_the_cations": 0.251, "mean_atom_of_the_channel_faces": {"bonds_to_insulator_anions": 2.0, "bonds_to_insulator_cations": 0.062, "bonds_along_the_face": 0.0, "share_with_under_four_bonds": 0.0}, "largest_force_left_ev_angstrom": 0.163, "quench_ps": 13.8, "structure_from_learned_potential": {"lattice_angstrom": [[11.106, 0.0, 0.0], [0.0, 11.106, 0.0], [0.0, 0.0, 31.896]], "sites_fractional": [["Si", 0.03, 0.0184, 0.4438], ["Ge", 0.2358, 0.2364, 0.4384], ["Si", 0.972, 0.4727, 0.434], ["Ge", 0.2754, 0.7653, 0.4327], ["Si", 0.4821, 0.9853, 0.4426], ["Ge", 0.7639, 0.2657, 0.4339], ["Si", 0.5295, 0.5154, 0.43], ["Ge", 0.7392, 0.7142, 0.4322], ["Si", 0.119, 0.3712, 0.3935], ["Ge", 0.3812, 0.1227, 0.395], ["Si", 0.1193, 0.8781, 0.3951], ["Ge", 0.3907, 0.6258, 0.3888], ["Si", 0.6263, 0.3734, 0.3881], ["Ge", 0.8858, 0.1156, 0.3969], ["Si", 0.6217, 0.874, 0.3986], ["Ge", 0.881, 0.6128, 0.3874], ["Si", 0.0008, 0.2457, 0.3495], ["Ge", 0.2478, 0.0008, 0.3501], ["Si", 0.0046, 0.7499, 0.3494], ["Ge", 0.2455, 0.5002, 0.3503], ["Si", 0.5009, 0.2461, 0.3489], ["Ge", 0.7465, 0.9993, 0.3525], ["Si", 0.5091, 0.7575, 0.3479], ["Ge", 0.7466, 0.4982, 0.345], ["Si", 0.1223, 0.125, 0.3047], ["Ge", 0.3778, 0.375, 0.3047], ["Si", 0.1223, 0.625, 0.3047], ["Ge", 0.3778, 0.875, 0.3047], ["Si", 0.6223, 0.125, 0.3047], ["Ge", 0.8778, 0.375, 0.3047], ["Si", 0.6223, 0.625, 0.3047], ["Ge", 0.8778, 0.875, 0.3047], ["Si", 0.0027, 0.0, 0.2612], ["Ge", 0.2472, 0.25, 0.2612], ["Si", 0.0027, 0.5, 0.2612], ["Ge", 0.2472, 0.75, 0.2612], ["Si", 0.5027, 0.0, 0.2612], ["Ge", 0.7472, 0.25, 0.2612], ["Si", 0.5027, 0.5, 0.2612], ["Ge", 0.7472, 0.75, 0.2612], ["Si", 0.1223, 0.375, 0.2176], ["Ge", 0.3778, 0.125, 0.2176], ["Si", 0.1223, 0.875, 0.2176], ["Ge", 0.3778, 0.625, 0.2176], ["Si", 0.6223, 0.375, 0.2176], ["Ge", 0.8778, 0.125, 0.2176], ["Si", 0.6223, 0.875, 0.2176], ["Ge", 0.8778, 0.625, 0.2176], ["Si", 0.0027, 0.25, 0.1741], ["Ge", 0.2472, 0.0, 0.1741], ["Si", 0.0027, 0.75, 0.1741], ["Ge", 0.2472, 0.5, 0.1741], ["Si", 0.5027, 0.25, 0.1741], ["Ge", 0.7472, 0.0, 0.1741], ["Si", 0.5027, 0.75, 0.1741], ["Ge", 0.7472, 0.5, 0.1741], ["Si", 0.1223, 0.125, 0.1306], ["Ge", 0.3778, 0.375, 0.1306], ["Si", 0.1223, 0.625, 0.1306], ["Ge", 0.3778, 0.875, 0.1306], ["Si", 0.6223, 0.125, 0.1306], ["Ge", 0.8778, 0.375, 0.1306], ["Si", 0.6223, 0.625, 0.1306], ["Ge", 0.8778, 0.875, 0.1306], ["Si", 0.0007, 0.0061, 0.0862], ["Ge", 0.2472, 0.2447, 0.0847], ["Si", 0.9999, 0.5018, 0.0842], ["Ge", 0.2435, 0.7485, 0.0887], ["Si", 0.5053, 0.0044, 0.0885], ["Ge", 0.7442, 0.2527, 0.0837], ["Si", 0.5015, 0.4997, 0.0886], ["Ge", 0.7603, 0.7398, 0.0877], ["Si", 0.1104, 0.365, 0.0423], ["Ge", 0.3959, 0.1321, 0.0411], ["Si", 0.1299, 0.8814, 0.0459], ["Ge", 0.373, 0.6215, 0.0479], ["Si", 0.6161, 0.387, 0.041], ["Ge", 0.8752, 0.1271, 0.0398], ["Si", 0.6281, 0.8698, 0.0524], ["Ge", 0.8921, 0.6359, 0.0346], ["Si", 0.9916, 0.2478, 0.9925], ["Ge", 0.3024, 0.9598, 0.0071], ["Si", 0.0033, 0.8025, 0.9929], ["Ge", 0.2529, 0.4863, 0.0048], ["Si", 0.4752, 0.2908, 0.9951], ["Ge", 0.7566, 0.9693, 0.0032], ["Si", 0.503, 0.7514, 0.0119], ["Ge", 0.7073, 0.5499, 0.9983], ["O", 0.3855, 0.7968, 0.7529], ["O", 0.7459, 0.9539, 0.4675], ["O", 0.7035, 0.3854, 0.6008], ["O", 0.407, 0.8433, 0.99], ["O", 0.0108, 0.3861, 0.6646], ["O", 0.0432, 0.7324, 0.7743], ["Si", 0.2616, 0.5858, 0.845], ["O", 0.3771, 0.6716, 0.8525], ["O", 0.1893, 0.5525, 0.9594], ["O", 0.9381, 0.4905, 0.7531], ["O", 0.9264, 0.0595, 0.8162], ["Ti", 0.5688, 0.0605, 0.824], ["O", 0.2045, 0.8547, 0.5568], ["O", 0.6957, 0.4166, 0.7967], ["O", 0.6254, 0.1975, 0.6437], ["O", 0.1741, 0.4843, 0.7073], ["O", 0.3702, 0.8951, 0.4611], ["O", 0.0056, 0.4032, 0.835], ["O", 0.999, 0.6392, 0.6883], ["Ti", 0.1746, 0.4281, 0.5776], ["O", 0.6639, 0.2016, 0.8161], ["Ti", 0.2357, 0.4411, 0.7562], ["O", 0.5947, 0.6639, 0.9857], ["O", 0.8474, 0.6252, 0.8198], ["O", 0.1217, 0.7021, 0.6145], ["O", 0.782, 0.6709, 0.7325], ["O", 0.8797, 0.8751, 0.9851], ["O", 0.1084, 0.344, 0.9184], ["O", 0.8955, 0.3265, 0.9657], ["O", 0.5402, 0.3452, 0.8664], ["Si", 0.6618, 0.3368, 0.8391], ["O", 0.9749, 0.8409, 0.8539], ["Ti", 0.7414, 0.7217, 0.7852], ["O", 0.8359, 0.8493, 0.778], ["Ti", 0.2973, 0.2027, 0.8009], ["Si", 0.4786, 0.8556, 0.7855], ["O", 0.7831, 0.5238, 0.6618], ["Ti", 0.4585, 0.3695, 0.7156], ["O", 0.5561, 0.7001, 0.6888], ["O", 0.7691, 0.0936, 0.7443], ["Ti", 0.9501, 0.5957, 0.5236], ["Ti", 0.6647, 0.0758, 0.6094], ["O", 0.0874, 0.8088, 0.9503], ["O", 0.7291, 0.5001, 0.9462], ["Ti", 0.4618, 0.2221, 0.8963], ["O", 0.5835, 0.7519, 0.7908], ["Ti", 0.4101, 0.3752, 0.5126], ["O", 0.9844, 0.9576, 0.4865], ["Ti", 0.6665, 0.5099, 0.5664], ["O", 0.5439, 0.4767, 0.536], ["Ti", 0.5998, 0.8106, 0.5771], ["O", 0.0266, 0.0828, 0.7446], ["Ti", 0.9107, 0.4643, 0.6958], ["O", 0.9911, 0.7476, 0.5449], ["O", 0.789, 0.7831, 0.6475], ["O", 0.4934, 0.2415, 0.5285], ["Ti", 0.0087, 0.2376, 0.8267], ["O", 0.5229, 0.8247, 0.9003], ["O", 0.1703, 0.2014, 0.8403], ["O", 0.5297, 0.0497, 0.4848], ["O", 0.3399, 0.3196, 0.684], ["O", 0.1708, 0.2837, 0.6058], ["O", 0.1012, 0.0008, 0.8983], ["Ti", 0.1797, 0.3292, 0.6603], ["O", 0.5242, 0.2478, 0.9503], ["Si", 0.4023, 0.8042, 0.8728], ["O", 0.3054, 0.4519, 0.5478], ["Ti", 0.8479, 0.4217, 0.9202], ["Ti", 0.0013, 0.7061, 0.8291], ["O", 0.3979, 0.5249, 0.7338], ["O", 0.559, 0.4381, 0.6743], ["O", 0.88, 0.2797, 0.7874], ["Ti", 0.4112, 0.6797, 0.7142], ["O", 0.2597, 0.0976, 0.7592], ["O", 0.2775, 0.8342, 0.8972], ["Ti", 0.7272, 0.2512, 0.7538], ["O", 0.6579, 0.977, 0.9602], ["O", 0.8163, 0.9738, 0.9019], ["O", 0.7937, 0.3328, 0.7053], ["O", 0.0199, 0.5519, 0.4727], ["Ti", 0.9409, 0.738, 0.7295], ["O", 0.3055, 0.2007, 0.9102], ["Ti", 0.1409, 0.1862, 0.91], ["O", 0.8714, 0.3774, 0.4506], ["Ti", 0.3227, 0.826, 0.5185], ["O", 0.2333, 0.5536, 0.7966], ["O", 0.2158, 0.491, 0.6296], ["O", 0.4185, 0.1543, 0.8339], ["O", 0.0391, 0.4981, 0.5567], ["O", 0.2487, 0.9908, 0.9568], ["O", 0.554, 0.0834, 0.8896], ["Si", 0.5997, 0.1566, 0.5115], ["O", 0.9585, 0.5342, 0.9115], ["Si", 0.0833, 0.8016, 0.5799], ["O", 0.2827, 0.7003, 0.6804], ["O", 0.4456, 0.4412, 0.461], ["Si", 0.1442, 0.162, 0.7362], ["O", 0.4173, 0.8896, 0.831], ["O", 0.1304, 0.6436, 0.8613], ["O", 0.5322, 0.9867, 0.7735], ["Ti", 0.895, 0.9072, 0.6476], ["O", 0.1488, 0.1864, 0.6872], ["O", 0.0783, 0.1618, 0.9651], ["Ti", 0.6893, 0.6588, 0.6591], ["O", 0.974, 0.1817, 0.8798], ["O", 0.3637, 0.3811, 0.9866], ["O", 0.2656, 0.4727, 0.876], ["Si", 0.1782, 0.9024, 0.9252], ["Ti", 0.1277, 0.5004, 0.9099], ["O", 0.8003, 0.5491, 0.5365], ["O", 0.5748, 0.9359, 0.6124], ["O", 0.778, 0.3691, 0.8687], ["Ti", 0.8339, 0.8836, 0.5019], ["Ti", 0.6422, 0.9479, 0.9035], ["O", 0.2589, 0.7107, 0.4861], ["O", 0.6279, 0.6525, 0.6027], ["O", 0.8314, 0.731, 0.4778], ["O", 0.4635, 0.7956, 0.5433], ["O", 0.6272, 0.6075, 0.4501], ["Ti", 0.6822, 0.3508, 0.6558], ["O", 0.1341, 0.1162, 0.4531], ["O", 0.3641, 0.3341, 0.7717], ["O", 0.1381, 0.2894, 0.7648], ["O", 0.6687, 0.1064, 0.553], ["O", 0.0099, 0.9016, 0.6073], ["Ti", 0.8933, 0.0071, 0.7617], ["Ti", 0.9423, 0.0024, 0.8716], ["O", 0.693, 0.2284, 0.4818], ["O", 0.9387, 0.8912, 0.7055], ["O", 0.8091, 0.0351, 0.6336], ["O", 0.6659, 0.9458, 0.8429], ["Ti", 0.8756, 0.4441, 0.8025], ["Ti", 0.1567, 0.616, 0.6614], ["O", 0.5774, 0.2631, 0.7341], ["O", 0.2817, 0.2885, 0.4869], ["O", 0.73, 0.8508, 0.5505]]}, "structure_after_r2scan": {"lattice_angstrom": [[11.106, 0.0, 0.0], [0.0, 11.106, 0.0], [0.0, 0.0, 31.896]], "sites_fractional": [["Si", 0.0291, 0.0201, 0.4406], ["Ge", 0.2334, 0.2365, 0.4367], ["Si", 0.9695, 0.4736, 0.4323], ["Ge", 0.2744, 0.7652, 0.4306], ["Si", 0.481, 0.9862, 0.4408], ["Ge", 0.7628, 0.2684, 0.4323], ["Si", 0.5289, 0.5163, 0.429], ["Ge", 0.7374, 0.7129, 0.4305], ["Si", 0.1188, 0.3722, 0.3934], ["Ge", 0.3809, 0.1249, 0.3944], ["Si", 0.1189, 0.8768, 0.3943], ["Ge", 0.3904, 0.6271, 0.3881], ["Si", 0.625, 0.3733, 0.3878], ["Ge", 0.8837, 0.1191, 0.3959], ["Si", 0.6237, 0.875, 0.3991], ["Ge", 0.8797, 0.614, 0.3861], ["Si", 0.0008, 0.247, 0.3489], ["Ge", 0.2483, 0.9999, 0.3494], ["Si", 0.004, 0.7501, 0.3482], ["Ge", 0.2451, 0.4999, 0.3497], ["Si", 0.5008, 0.2468, 0.348], ["Ge", 0.7465, 0.9994, 0.3517], ["Si", 0.5106, 0.7595, 0.3477], ["Ge", 0.7455, 0.4969, 0.3443], ["Si", 0.1223, 0.125, 0.3047], ["Ge", 0.3778, 0.375, 0.3047], ["Si", 0.1223, 0.625, 0.3047], ["Ge", 0.3778, 0.875, 0.3047], ["Si", 0.6223, 0.125, 0.3047], ["Ge", 0.8778, 0.375, 0.3047], ["Si", 0.6223, 0.625, 0.3047], ["Ge", 0.8778, 0.875, 0.3047], ["Si", 0.0027, 0.0, 0.2612], ["Ge", 0.2472, 0.25, 0.2612], ["Si", 0.0027, 0.5, 0.2612], ["Ge", 0.2472, 0.75, 0.2612], ["Si", 0.5027, 0.0, 0.2612], ["Ge", 0.7472, 0.25, 0.2612], ["Si", 0.5027, 0.5, 0.2612], ["Ge", 0.7472, 0.75, 0.2612], ["Si", 0.1223, 0.375, 0.2176], ["Ge", 0.3778, 0.125, 0.2176], ["Si", 0.1223, 0.875, 0.2176], ["Ge", 0.3778, 0.625, 0.2176], ["Si", 0.6223, 0.375, 0.2176], ["Ge", 0.8778, 0.125, 0.2176], ["Si", 0.6223, 0.875, 0.2176], ["Ge", 0.8778, 0.625, 0.2176], ["Si", 0.0027, 0.25, 0.1741], ["Ge", 0.2472, 0.0, 0.1741], ["Si", 0.0027, 0.75, 0.1741], ["Ge", 0.2472, 0.5, 0.1741], ["Si", 0.5027, 0.25, 0.1741], ["Ge", 0.7472, 0.0, 0.1741], ["Si", 0.5027, 0.75, 0.1741], ["Ge", 0.7472, 0.5, 0.1741], ["Si", 0.1223, 0.125, 0.1306], ["Ge", 0.3778, 0.375, 0.1306], ["Si", 0.1223, 0.625, 0.1306], ["Ge", 0.3778, 0.875, 0.1306], ["Si", 0.6223, 0.125, 0.1306], ["Ge", 0.8778, 0.375, 0.1306], ["Si", 0.6223, 0.625, 0.1306], ["Ge", 0.8778, 0.875, 0.1306], ["Si", 0.9996, 0.006, 0.0865], ["Ge", 0.246, 0.2458, 0.0851], ["Si", 0.9974, 0.5035, 0.0842], ["Ge", 0.2436, 0.7481, 0.0888], ["Si", 0.5042, 0.0057, 0.0882], ["Ge", 0.7411, 0.2547, 0.0843], ["Si", 0.4992, 0.5003, 0.0881], ["Ge", 0.7586, 0.7417, 0.0874], ["Si", 0.1088, 0.3673, 0.0427], ["Ge", 0.3916, 0.1315, 0.0403], ["Si", 0.1278, 0.8799, 0.046], ["Ge", 0.3714, 0.6224, 0.0466], ["Si", 0.6124, 0.386, 0.0397], ["Ge", 0.8687, 0.1253, 0.0408], ["Si", 0.6247, 0.8699, 0.0515], ["Ge", 0.888, 0.6354, 0.0335], ["Si", 0.9859, 0.2488, 0.9964], ["Ge", 0.2978, 0.9595, 0.0067], ["Si", 0.9987, 0.8014, 0.9944], ["Ge", 0.2512, 0.4844, 0.0046], ["Si", 0.4699, 0.289, 0.9947], ["Ge", 0.754, 0.9679, 0.0026], ["Si", 0.5003, 0.7528, 0.0104], ["Ge", 0.7027, 0.55, 0.998], ["O", 0.3845, 0.7943, 0.7493], ["O", 0.7433, 0.9561, 0.4629], ["O", 0.711, 0.3898, 0.6007], ["O", 0.404, 0.8454, 0.9885], ["O", 0.0143, 0.3954, 0.6668], ["O", 0.042, 0.7346, 0.7714], ["Si", 0.2593, 0.5743, 0.845], ["O", 0.3743, 0.6592, 0.8551], ["O", 0.1844, 0.5464, 0.9586], ["O", 0.931, 0.494, 0.7523], ["O", 0.9227, 0.0642, 0.8153], ["Ti", 0.5667, 0.0582, 0.8222], ["O", 0.2, 0.8631, 0.5527], ["O", 0.6932, 0.412, 0.7958], ["O", 0.6192, 0.1982, 0.6412], ["O", 0.1739, 0.544, 0.711], ["O", 0.3679, 0.8962, 0.4586], ["O", 0.002, 0.401, 0.8345], ["O", 0.9932, 0.654, 0.6847], ["Ti", 0.1676, 0.4477, 0.5755], ["O", 0.6637, 0.1972, 0.8136], ["Ti", 0.2419, 0.4525, 0.7491], ["O", 0.5937, 0.6665, 0.9841], ["O", 0.8475, 0.6294, 0.8177], ["O", 0.1193, 0.7071, 0.6097], ["O", 0.7859, 0.6819, 0.7314], ["O", 0.8793, 0.8786, 0.9836], ["O", 0.1091, 0.3309, 0.921], ["O", 0.8927, 0.3192, 0.9654], ["O", 0.5365, 0.3375, 0.8646], ["Si", 0.6593, 0.3302, 0.838], ["O", 0.9759, 0.8391, 0.8507], ["Ti", 0.7452, 0.7325, 0.7841], ["O", 0.838, 0.8614, 0.7758], ["Ti", 0.3065, 0.2048, 0.7931], ["Si", 0.4747, 0.8493, 0.784], ["O", 0.779, 0.5353, 0.6621], ["Ti", 0.4542, 0.3717, 0.7114], ["O", 0.5604, 0.7073, 0.6862], ["O", 0.7708, 0.1011, 0.7412], ["Ti", 0.941, 0.6072, 0.52], ["Ti", 0.6631, 0.0778, 0.607], ["O", 0.0848, 0.801, 0.9516], ["O", 0.7252, 0.4965, 0.9456], ["Ti", 0.4542, 0.217, 0.8954], ["O", 0.5841, 0.7498, 0.7881], ["Ti", 0.402, 0.3795, 0.5114], ["O", 0.9799, 0.9613, 0.4834], ["Ti", 0.6659, 0.5136, 0.5662], ["O", 0.5391, 0.4792, 0.5387], ["Ti", 0.5975, 0.8162, 0.5739], ["O", 0.0295, 0.1028, 0.7445], ["Ti", 0.9074, 0.4767, 0.6961], ["O", 0.984, 0.7587, 0.5421], ["O", 0.7955, 0.7985, 0.6465], ["O", 0.4885, 0.2459, 0.5259], ["Ti", 0.0051, 0.2329, 0.826], ["O", 0.5166, 0.8223, 0.8992], ["O", 0.1643, 0.2076, 0.8233], ["O", 0.5265, 0.0506, 0.4835], ["O", 0.3169, 0.3379, 0.6849], ["O", 0.1576, 0.2955, 0.599], ["O", 0.0956, 0.9912, 0.8991], ["Ti", 0.1653, 0.3248, 0.6541], ["O", 0.5145, 0.2424, 0.9489], ["Si", 0.3963, 0.7957, 0.8723], ["O", 0.2978, 0.4668, 0.5455], ["Ti", 0.8416, 0.4141, 0.9208], ["Ti", 0.0035, 0.7038, 0.8261], ["O", 0.4059, 0.5289, 0.7285], ["O", 0.5492, 0.4342, 0.6682], ["O", 0.8795, 0.2817, 0.7853], ["Ti", 0.4119, 0.6848, 0.7082], ["O", 0.2667, 0.1111, 0.7483], ["O", 0.2721, 0.8273, 0.897], ["Ti", 0.7254, 0.2581, 0.7514], ["O", 0.6586, 0.9754, 0.9579], ["O", 0.8127, 0.9729, 0.8984], ["O", 0.7917, 0.3407, 0.7032], ["O", 0.0141, 0.5567, 0.4711], ["Ti", 0.9414, 0.7524, 0.7266], ["O", 0.2971, 0.1881, 0.9056], ["Ti", 0.135, 0.1691, 0.9179], ["O", 0.8686, 0.3803, 0.4498], ["Ti", 0.3199, 0.8297, 0.5156], ["O", 0.2428, 0.542, 0.7963], ["O", 0.2071, 0.4949, 0.6301], ["O", 0.4159, 0.1482, 0.8294], ["O", 0.0312, 0.5129, 0.5548], ["O", 0.242, 0.9901, 0.9557], ["O", 0.5478, 0.0797, 0.8871], ["Si", 0.5949, 0.1602, 0.5092], ["O", 0.9551, 0.5219, 0.9111], ["Si", 0.08, 0.8097, 0.5765], ["O", 0.2972, 0.7129, 0.6697], ["O", 0.4464, 0.4467, 0.462], ["Si", 0.1466, 0.1725, 0.7276], ["O", 0.4075, 0.8747, 0.8288], ["O", 0.1272, 0.6351, 0.8585], ["O", 0.5265, 0.9822, 0.7727], ["Ti", 0.9001, 0.9234, 0.6459], ["O", 0.141, 0.1743, 0.6771], ["O", 0.0746, 0.1553, 0.9716], ["Ti", 0.6951, 0.6733, 0.6565], ["O", 0.9874, 0.1732, 0.8802], ["O", 0.3583, 0.378, 0.9847], ["O", 0.2591, 0.4608, 0.8759], ["Si", 0.174, 0.8933, 0.9259], ["Ti", 0.1235, 0.4868, 0.9104], ["O", 0.7932, 0.5533, 0.5332], ["O", 0.576, 0.9373, 0.6112], ["O", 0.7768, 0.3601, 0.8674], ["Ti", 0.8311, 0.8897, 0.4985], ["Ti", 0.6361, 0.9444, 0.9021], ["O", 0.2584, 0.7117, 0.4845], ["O", 0.6345, 0.6616, 0.6006], ["O", 0.8283, 0.7349, 0.4767], ["O", 0.4609, 0.8006, 0.5408], ["O", 0.6275, 0.6064, 0.4496], ["Ti", 0.6785, 0.3494, 0.654], ["O", 0.1332, 0.1165, 0.4519], ["O", 0.3729, 0.339, 0.7681], ["O", 0.144, 0.3113, 0.7465], ["O", 0.663, 0.1104, 0.5511], ["O", 0.0125, 0.9111, 0.6054], ["Ti", 0.897, 0.0191, 0.759], ["Ti", 0.941, 0.9975, 0.8698], ["O", 0.691, 0.2291, 0.4801], ["O", 0.9432, 0.9093, 0.7042], ["O", 0.8123, 0.0475, 0.6297], ["O", 0.6591, 0.939, 0.8415], ["Ti", 0.8728, 0.4423, 0.8027], ["Ti", 0.1595, 0.63, 0.6592], ["O", 0.5776, 0.2667, 0.7294], ["O", 0.2773, 0.294, 0.4854], ["O", 0.726, 0.8597, 0.5473]]}, "definitions": "The barrier for holes is the channel's valence edge less the insulator's, and that for electrons is the insulator's conduction edge less the channel's. By our own rule, the glass's valence edge passes over one filled level for every 20 anions, which in oxides usually puts it 0.2 to 0.7 eV under the highest, and with nitrogen can put it further. Its conduction edge passes over up to as many empty levels that are spread over fewer than ten atoms.", "run_times": ["r²SCAN and HSE06 on the channel's crystal in our DFT code (8 atoms): 40 s on 16 vCPUs (AMD EPYC).", "melt, quench and vibrations of the glass with PET-MAD, 6 runs (105 atoms): 2,420 to 3,205 s each on 4 vCPUs (AMD EPYC).", "r²SCAN relaxation of the glass in our DFT code, 6 runs (105 atoms): 201 to 1,240 s each on 16 vCPUs (AMD EPYC, Intel Xeon).", "levels of the glass in our DFT code, once with HSE06 and twice with dielectric-dependent PBE0, 6 runs (105 atoms): 332 to 901 s each on 16 vCPUs (AMD EPYC, Intel Xeon).", "melt and quench of the insulator on the channel with PET-MAD, 10 runs (224 atoms): 943 to 1,345 s each on 16 vCPUs (AMD EPYC).", "r²SCAN relaxation of the stack in our DFT code, 10 runs (224 atoms): 167 to 336 s each on 16 vCPUs (AMD EPYC)."]}